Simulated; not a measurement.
{"formula": "C6H16N6O6", "space_group": "P2_1/c", "property": "band gap", "method": {"name": "HSE06, without phonons or spin–orbit coupling, but for the values that name the coupling", "program": "dft", "known_error": "In our tests on crystals of molecules or rare-gas atoms, HSE06's gap was 2 to 4.6 eV narrower than our G₀W₀'s and 3.8 narrower than one measured band gap, though 0.3 above one edge of absorption."}, "notes": ["Coordinates of k are in the reciprocal axes of the conventional cell."], "caution": "The crystal's structure or ground state is in some doubt; see the notes after the results.", "values": {"band_gap_eV": 4.22, "gap_type": "indirect", "valence_top_at": "zone-boundary point k = (0, 0, 0.5)", "conduction_bottom_at": "zone-boundary point k = (0.5, 0, 0)", "least_direct_gap_eV": 4.47, "least_direct_gap_at": "zone-boundary point k = (0.5, 0.5, −0.5)", "band_gap_with_spin_orbit_eV": 4.22}, "structure": {"cell": {"a": 3.535, "b": 17.622, "c": 9.085, "beta": 98.59}, "sites": [["C", "4e", 0.0574, 0.0575, 0.0122], ["C", "4e", 0.1244, 0.5088, 0.61], ["C", "4e", 0.2709, 0.662, 0.0843], ["H", "4e", 0.05, 0.1901, 0.6139], ["H", "4e", 0.0975, 0.7336, 0.5037], ["H", "4e", 0.1893, 0.5695, 0.9488], ["H", "4e", 0.2766, 0.1503, 0.8608], ["H", "4e", 0.4212, 0.5518, 0.129], ["H", "4e", 0.4262, 0.1536, 0.2036], ["H", "4e", 0.4462, 0.7447, 0.2325], ["H", "4e", 0.5185, 0.1095, 0.7551], ["O", "4e", 0.135, 0.1267, 0.0272], ["O", "4e", 0.2803, 0.5192, 0.7417], ["O", "4e", 0.383, 0.1573, 0.7676], ["N", "4e", 0.1136, 0.7105, 0.9803], ["N", "4e", 0.2678, 0.5876, 0.0546], ["N", "4e", 0.4241, 0.6875, 0.217]], "relaxed_in": "r²SCAN+rVV10", "starting_structure": "a measured one from the Crystallography Open Database"}, "ground_state": {"method": "r²SCAN+rVV10", "program": "dft", "energy_above_hull_meV_per_atom": 105, "band_gap_eV": 3.27, "magnetic_order": "none"}, "notes_on_the_results": {"notes": ["Spin–orbit coupling doesn't change the gap in r²SCAN on this structure, and so is taken not to change HSE06's.", "The remaining notes are on the crystal's structure and ground state.", "Its volume ends 8% smaller and its cell's a ends 7% shorter than in the measured structure from which it began. The calculation leaves out thermal and zero-point expansion."]}, "run_times": {"this_property": ["HSE06 single point with band energies (68 atoms, 10 k-points, bands at 6 k-points): 49 s on 16 vCPUs (Intel Xeon).", "r²SCAN single point, 2 runs (68 atoms): 11 s (88 k-points) and 14 s (20 k-points) on 16 vCPUs.", "r²SCAN single point with band energies, 2 runs (68 atoms, 20 k-points): 8 s (bands at 18 k-points) and 11 s (bands at 42 k-points) on 16 vCPUs (AMD EPYC).", "r²SCAN+SOC single point with band energies (68 atoms, 20 k-points, with a search for the band edges over many further k-points): 36 s on 16 vCPUs (Intel Xeon).", "Together these used 34 vCPU-minutes.", "Of these, the runs added for a study of the band edges with spin–orbit coupling (methods run: r²SCAN, r²SCAN+SOC) used 21 vCPU-minutes.", "A calculation may also rest on runs that weren't added for it."]}}